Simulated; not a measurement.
{"formula": "SrYAuSe3", "space_group": "Pnma", "property": "point defect", "of": {"defect": "Y vacancy"}, "method": {"name": "HSE06 supercell at one k-point, with the atoms held where r²SCAN+rVV10 left them after a search in PBEsol, and corrected for its size", "program": "VASP 6.6.1, with our DFT code for the band gap and the permittivities, and pydefect 0.10.1 for the correction"}, "notes": ["Charges from +1 to −3 were calculated, in a supercell of 72 atoms whose images lie 10.6 Å apart. There, at one mean-value k-point, away from Γ, VASP relaxed 32 defect structures with PBEsol, and then, with r²SCAN+rVV10, the best at each charge that the defect held. A relaxation stops, often at its first step in the second functional, once it is predicted to gain under 4 meV more in the first or 8 meV in the second, and that gain is counted. One that runs out of steps may have up to 50 meV left. The size correction (after Kumagai and Oba) uses a static permittivity taken as 14 to 21 by axis. In our DFT code's perturbation theory with r²SCAN a polar vibration is too near zero in frequency to fix the permittivity, and that vibration is taken as real and very soft.", "Only the nearest neighbours are listed, so longer bonds may be left out.", "The remaining notes are on the crystal's structure and ground state.", "The gap in r²SCAN+rVV10 is typically 20 to 30% too narrow, by our tests."], "caution": "Some of these results are doubtful; see the notes after them.", "structure": {"cell": {"a": 10.632, "b": 4.12, "c": 13.716}, "sites": [["Sr", "4c", 0.2377, 0.25, 0.0075], ["Y", "4c", 0.4891, 0.25, 0.2473], ["Au", "4c", 0.254, 0.25, 0.717], ["Se", "4c", 0.0626, 0.25, 0.604], ["Se", "4c", 0.2398, 0.25, 0.3394], ["Se", "4c", 0.4553, 0.25, 0.6095]], "relaxed_in": "r²SCAN+rVV10", "starting_structure": "a calculated one from the Open Quantum Materials Database"}, "values": {"host_band_gap_eV": 2.03, "stable_charges": null, "transition_levels": [{"charges": "0/-1", "above_valence_band_eV": null, "below_conduction_band_eV": null}, {"charges": "-1/-3", "above_valence_band_eV": null, "below_conduction_band_eV": null}]}, "ground_state": {"method": "r²SCAN+rVV10", "program": "our DFT code", "energy_above_hull_meV_per_atom": 50, "magnetic_order": "none"}, "notes_on_the_results": {"notes": ["VASP then ran HSE06 on three of the defect's structures and on the perfect cell, with the atoms held. Those are the states that were stable in r²SCAN or might become so, and the hybrid hasn't tested any other charge. The valence-band top is the perfect cell's highest level, moved by r²SCAN's step from its k-point to the true top, and the gap of 2.0 eV is HSE06's by our DFT code. These values leave out spin–orbit coupling, which narrows the ground state's gap by 0.07 eV.", "As the Fermi level rises through the gap, the defect's charge seems to go from 0 to −1, then −3. (0/−1) isn't settled: at a charge of 0, its hole might trap itself in so polar a crystal, and no distortion that would trap it was calculated. (−1/−3) isn't settled: at a charge of −2, the search for a trapped hole found only one that has at most a quarter of its orbital on any one atom, and whose depth this method can't give. Such a carrier can still be a small polaron that one atom shares with its neighbours. By r²SCAN or r²SCAN+rVV10, with the self-interaction taken out, most that we examined had over two thirds of their orbital on seven atoms. Whatever that state's energy, the charges −1 and −3 cross 0.37 eV above the valence-band top and 1.66 eV below the conduction-band bottom. The charge of −1 may not be stable at all, since the state at a charge of −2 may lie lower. It isn't known whether the defect can turn positive.", "Counting from the valence-band top, the study from r²SCAN+rVV10's energies, in the same gap, has (0/−1) not settled; (−1/−3) unsettled at 0.51 eV. Not all of that study's levels are settled.", "At a charge of −3, one Au atom nearby moves 1.2 Å towards the site, and then has 2 Se at 2.44 to 2.50 Å and 1 Au at 2.78 Å, while one other Au atom moves 1.1 Å towards the site. At a charge of −1, one Au atom nearby moves 1.2 Å towards the site, and then has 2 Se at 2.46 Å and 1 Au at 2.83 Å, while one other Au atom moves 0.9 Å towards the site.", "At a charge of −1 at least one starting structure didn't settle, or rearranged the whole cell, and is left out. At a charge of −1 or above, the vacancy's holes can bond the anions around it in many ways. So further starting structures brought those anions together, or moved one towards the empty site. The most promising new structures, if any, were also relaxed in r²SCAN+rVV10, and count where it finds them clearly lower. A still lower one isn't ruled out."], "on_the_method": {"known_error": "This sort of defect wasn't checked systematically, but donors' levels deeper than 0.1 eV were 0.3 eV from measured ones on average, and anion vacancies' 0.5 eV."}}, "run_times": {"this_property": ["Our DFT code, r²SCAN single point (24 atoms, 20 k-points): 27 s on 4 vCPUs (Intel Xeon).", "Our DFT code, r²SCAN single point (24 atoms, 72 k-points): 18 s on 16 vCPUs (Intel Xeon).", "Our DFT code, r²SCAN single point with band energies, 2 runs (24 atoms): 14 s (20 k-points, bands at 36 k-points) and 15 s (63 k-points, bands at 4 k-points) on 16 vCPUs (Intel Xeon).", "Our DFT code, r²SCAN single point with band energies (24 atoms, 20 k-points, bands at 4 k-points): 32 s on 4 vCPUs (Intel Xeon).", "Our DFT code, HSE06 single point with band energies (24 atoms, 24 k-points, bands at 1 k-point): 3.5 min on 32 vCPUs (Intel Xeon).", "Our DFT code, r²SCAN DFPT Γ-point phonons, permittivity and Born charges with their ground state (24 atoms, 32 k-points, 216-point k-mesh for the density and further k-points of its own for the field's response): 11 min on 16 vCPUs (Intel Xeon).", "Our DFT code, r²SCAN DFPT Γ-point phonons with their ground state (24 atoms, 96 k-points): 5.3 min on 16 vCPUs (Intel Xeon).", "pydefect, finite-size charge corrections, 45 runs: 1 to 7 s each on 4 vCPUs, summing to 1.8 min.", "Its runs, timed or not, include those on the perfect crystal, and the semilocal search for the defect's structures."]}}